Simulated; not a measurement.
{"formula": "AgCdInSe3", "space_group": "Cm", "property": "electric field gradients and quadrupole couplings", "method": {"name": "r²SCAN+rVV10", "program": "dft", "known_error": "In our tests on 74 crystals, 83 quadrupole couplings of various elements lay typically 10% from the measured ones, and within 25% four times in five, though small ones can be far off."}, "notes": ["The gradients are for atoms at rest. Vzz is the tensor's principal value of largest size. A coupling is the size of eQVzz/h, for the isotope's tabulated quadrupole moment Q (Stone, IAEA, INDC(NDS)-0833, 2021). A site's number counts its element's sites in the structure's order.", "Spin–orbit coupling is left out, which can move the gradients at and beside In. In our tests it moved some heavy elements' by next to nothing, and Bi's in Bi₂Se₃ by over half.", "The remaining notes are on the crystal's structure and ground state.", "r²SCAN+rVV10 puts Cu's and Ag's filled d levels too high, so such a compound's gap is typically 0.6 to 1.1 eV too narrow, and can close."], "caution": "Some of these results are doubtful; see the notes after them.", "structure": {"cell": {"a": 14.226, "b": 4.26, "c": 6.13, "beta": 115.66}, "sites": [["Ag", "2a", 0, 0, 0], ["Cd", "2a", 0.3338, 0, 0.3316], ["In", "2a", 0.662, 0, 0.6448], ["Se", "2a", 0.1647, 0, 0.9035], ["Se", "2a", 0.498, 0, 0.2452], ["Se", "2a", 0.8305, 0, 0.5821]], "relaxed_in": "r²SCAN+rVV10", "starting_structure": "a calculated one, made by putting other elements into a structure from the Materials Project or the Crystallography Open Database and relaxing it with the learned potential PET-OMat"}, "values": {"sites": {"Ag": {"Vzz_1e21_V_per_m2": 2.81, "asymmetry": 0.01}, "Cd": {"Vzz_1e21_V_per_m2": 2.99, "asymmetry": 0.95}, "In": {"Vzz_1e21_V_per_m2": -6.4, "asymmetry": 0.32, "Vzz_axis": "at 21° to its shortest bond (to Se)", "isotope": "115In", "quadrupole_coupling_size_MHz": 119, "highest_NQR_line_MHz": 19.7}, "Se1": {"Vzz_1e21_V_per_m2": -13.6, "asymmetry": 0.74}, "Se2": {"Vzz_1e21_V_per_m2": 16.0, "asymmetry": 0.8}, "Se3": {"Vzz_1e21_V_per_m2": 11.9, "asymmetry": 0.49}}}, "ground_state": {"method": "r²SCAN+rVV10", "program": "dft", "energy_above_hull_meV_per_atom": 14, "magnetic_order": "none"}, "notes_on_the_results": {"notes": ["By Löwdin's projections, In's p orbital along the axis of Vzz holds 0.54 electrons, and the two across it 0.51 each on average. These counts move charge from anions to cations, so they compare only between sites with like neighbours, and to about 0.03 electron. So small an imbalance says little about the gradient.", "Where the asymmetry is near 1, Vzz's sign and axis say little."]}, "run_times": {"this_property": ["r²SCAN+rVV10 single point with electric field gradients (6 atoms, 243 k-points): 48 s on 4 vCPUs (AMD EPYC).", "r²SCAN+rVV10 single point (6 atoms, 243 k-points): 54 s on 4 vCPUs (AMD EPYC).", "Together these used 6.8 vCPU-minutes."]}}